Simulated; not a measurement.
{"formula": "K2SrMnCl6", "space_group": "P2_1/c", "property": "a calculation that gave no result", "of": {"calculation": "magnetocrystalline anisotropy", "settings": {"functional": "r2SCAN", "self-consistent": false}}, "method": {"name": "magnetocrystalline anisotropy, for the crystal as relaxed in r²SCAN+U+rVV10 (U = 1.7 eV on Mn)", "program": "dft"}, "notes": ["The remaining notes are on the crystal's structure and ground state.", "In our tests on five chlorides and bromides, the gap in r²SCAN with a U was up to 1.5 eV too narrow.", "r²SCAN+U+rVV10 can choose the wrong magnetic order, or give one to a crystal that really has none."], "caution": "The crystal's structure or ground state is in some doubt; see the notes after the results.", "structure": {"cell": {"a": 7.099, "b": 7.518, "c": 12.438, "beta": 124.12}, "sites": [["K", "4e", 0.279, 0.0765, 0.7527], ["Sr", "2a", 0, 0, 0], ["Mn", "2d", 0.5, 0, 0.5], ["Cl", "4e", 0.1613, 0.0285, 0.2666], ["Cl", "4e", 0.2587, 0.6821, 0.0521], ["Cl", "4e", 0.3798, 0.2111, 0.0552]], "relaxed_in": "r²SCAN+U+rVV10 (U = 1.7 eV on Mn)", "starting_structure": "a calculated one from the Alexandria database"}, "ground_state": {"method": "r²SCAN+U+rVV10", "program": "dft", "energy_above_hull_meV_per_atom": 31, "magnetic_order": "antiferromagnetic", "kind_of_order_is_decided_in_this_method": false}, "notes_on_the_results": {"notes": ["The anisotropy is not settled, since second variation comes out unstable, and self-consistent runs alone aren't made for an order of so low a symmetry. The finest k-mesh has 24 points, with a smearing of 0.05 eV. An unstable response may be the method's fault, or the calculated collinear order may be no minimum.", "The remaining notes are on the crystal's structure and ground state.", "The magnetic order is undecided, since the lowest states are too close to rank with confidence. The spins lie 7.1 Å or more apart and hardly couple, so they would be paramagnetic at all but the lowest temperatures."]}, "run_times": {"this_calculation": ["r²SCAN single point with force-theorem magnetic anisotropy, stopped by an error, 3 runs (20 atoms, 24 k-points, spin-polarised): 76 s to 2.0 min each on 16 vCPUs (Intel Xeon), summing to 4.6 min.", "r²SCAN single point (20 atoms, 24 k-points, spin-polarised): 23 s on 16 vCPUs (Intel Xeon).", "pymatgen, Ewald sums of magnetic dipoles: 1 s on 4 vCPUs (AMD EPYC).", "Together these used 80 vCPU-minutes."]}}